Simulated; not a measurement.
{"formula": "KU3O9", "space_group": "Cmmm", "property": "band gap", "method": {"name": "HSE06, without phonons or spin–orbit coupling", "program": "dft", "known_error": "We have no test on such magnets, and in our tests on four magnetic dioxides of actinides HSE06 missed the measured gap by 0.3 eV on average."}, "notes": ["Whether the gap is direct is judged in the zone of the magnetic cell, which is twice as large as the crystal's primitive cell and folds its bands.", "Spin–orbit coupling, which is left out, splits a partly filled f shell, and may change this gap markedly.", "The remaining notes are on the crystal's structure and ground state.", "The ground state's moments on uranium are the spins alone, without the orbital moments that spin–orbit coupling brings. The real moments on uranium, and their order, may be quite different, or they may vanish.", "r²SCAN+U can choose the wrong magnetic order, or give one to a crystal that really has none.", "With a U, an order of the f orbitals can distort a crystal far more than it really does."], "values": {"band_gap_eV": 2.8, "gap_type": "direct", "least_direct_gap_eV": 2.8, "band_gap_with_spin_orbit_eV": null, "sizes_of_the_largest_moments_within_atomic_spheres_μB": {"U": 0.88}}, "structure": {"cell": {"a": 8.128, "b": 13.878, "c": 4.17}, "sites": [["K", "2a", 0, 0, 0], ["U", "2b", 0.5, 0, 0], ["U", "4e", 0.25, 0.25, 0], ["O", "2c", 0.5, 0, 0.5], ["O", "4f", 0.25, 0.25, 0.5], ["O", "4i", 0, 0.2097, 0], ["O", "8p", 0.1974, 0.3933, 0]], "relaxed_in": "r²SCAN+U (U = 1 eV on uranium)", "starting_structure": "a calculated one, made by putting other elements into a structure from the Materials Project or the Crystallography Open Database and relaxing it with the learned potential PET-OMat"}, "ground_state": {"method": "r²SCAN+U", "program": "dft", "energy_above_hull_meV_per_atom": 32, "band_gap_eV": 1.46, "band_gap_with_spin_orbit_eV": 1.03, "magnetic_order": "antiferromagnetic"}, "notes_on_the_results": {"notes": ["HSE06 with spin–orbit coupling isn't set up here for magnets. The change that the coupling makes in r²SCAN+U would leave a gap of 2.37 eV, but what it does to this partly filled shell there needn't hold in HSE06.", "The remaining notes are on the crystal's structure and ground state.", "The crystal's relaxation began in space group P6mm with 13 atoms in the primitive cell, and didn't keep that symmetry."]}, "run_times": {"this_property": ["HSE06 single point with band energies (26 atoms, 3×3×3 k-mesh, bands at 5 k-points, spin-polarised): 9.8 min on 16 vCPUs (Intel Xeon).", "HSE06 single point with band energies (26 atoms, 3×3×3 k-mesh, bands at 5 k-points, spin-polarised): 5.8 min on 32 vCPUs (Intel Xeon).", "PBEsol+U single point, 2 runs (26 atoms, 8 k-points, spin-polarised): 33 to 41 s each on 4 vCPUs (Intel Xeon).", "PBEsol+U search for the lowest filling of the orbitals (26 atoms, 8 k-points, spin-polarised, light settings): 6.5 min on 4 vCPUs (Intel Xeon).", "Together these used 6.2 vCPU-hours."]}}